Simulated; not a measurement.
{"formula": "LaNiC2", "space_group": "Amm2", "property": "sound speeds, the Debye temperature, and rough estimates of the thermal conductivity", "method": {"name": "Christoffel's equation for sound, starting from the crystal as relaxed in PBE+D3", "program": "dft", "run_in": "PBE+D3", "by_quantity": ["Debye temperature, longitudinal speed of sound, transverse speed of sound: PBE+D3, from the elastic constants"], "in_general": "The elastic constants, from strained cells in the ground state's own method, give the speeds and the Debye temperature. Cahill's model gives the conductivity of a glass, and Slack's formula a rough one for the crystal, with no scattering calculated and the anharmonicity guessed from Poisson's ratio. In our test on 51 measured crystals, with r²SCAN's elastic constants, Slack's was typically off by a factor of 2.6, either way. The ground state's own program gives the stresses. Our own scripts fit the elastic constants to them, and apply the published formulas."}, "structure": {"cell": {"a": 3.95, "b": 4.54, "c": 6.084}, "sites": [["La", "2a", 0, 0, 0], ["Ni", "2b", 0.5, 0, 0.3881], ["C", "4e", 0.5, 0.15, 0.6986]], "relaxed_in": "PBE+D3", "starting_structure": "a calculated one from the Materials Project"}, "values": {"longitudinal_sound_speed_of_a_polycrystal_in_km/s": 6.11, "shear_sound_speed_of_a_polycrystal_in_km/s": 3.49, "Debye_mean_of_the_sound_speeds_in_km/s": 3.85, "highest_sound_speed_in_any_direction_in_km/s": 6.87, "lowest_sound_speed_in_any_direction_in_km/s": 3.11, "acoustic_impedance_of_a_polycrystal_in_MRayl": 41.2, "Debye_temperature_from_the_elastic_constants_in_K": 480, "least_lattice_thermal_conductivity_at_300_K_by_Cahill's_model_in_W/(m_K)": 1.09, "lattice_thermal_conductivity_at_300_K_by_Slack's_formula_in_W/(m_K)": null}, "notes_on_the_results": {"notes": ["Sound, from the elastic constants by the DFT code's PBE+D3: in a polycrystal 6.11 km/s lengthwise and 3.49 in shear, from a bulk modulus of 142 GPa, a shear modulus of 82.0 GPa and a density of 6.75 g/cm³. Its acoustic impedance is 41.2 MRayl.", "The three waves' speeds in km/s are 5.34, 3.51 and 3.20 along a; 6.76, 4.08 and 3.20 along b; 6.06, 4.08 and 3.51 along c. Over all directions they range from 3.11 to 6.87.", "Debye temperature: 480 K, from a mean speed of 3.85 km/s, which is over the single crystal's directions and weights the slowest waves most.", "Cahill's model gives 1.09 W/(m K) at 300 K for the conductivity that its lattice would have as a glass, which is roughly the least that it could have.", "In PBE+D3 it is a metal, whose electrons carry and scatter heat, so Slack's estimate is left out."]}, "run_times": {"this_calculation": ["PBE+D3 relaxation in a fixed cell for the elastic constants, 6 runs (4 atoms, 19×19×19 k-mesh): from 52 s (5 steps) to 96 s (7 steps) on 16 vCPUs (AMD EPYC), summing to 7.3 min."]}}